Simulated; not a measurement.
{"formula": "YTaO4", "space_group": "C2/c", "property": "point defect", "of": {"defect": "interstitial O"}, "method": {"name": "HSE06 supercell at one k-point, with the atoms held where r²SCAN left them after a search in PBEsol, and corrected for its size", "program": "VASP 6.6.1, with our DFT code for the band gap and the permittivities, and pydefect 0.10.1 for the correction", "known_error": "This sort of defect wasn't checked systematically, but donors' levels deeper than 0.1 eV were 0.3 eV from measured ones on average, and anion vacancies' 0.5 eV."}, "notes": ["Charges from +2 to −2 were calculated, in a supercell of 60 atoms whose images lie 9.8 Å apart. There, at one mean-value k-point, away from Γ, VASP relaxed 17 defect structures with PBEsol, and then, with r²SCAN, the best at each charge that the defect held. A relaxation stops, often at its first step in the second functional, once it is predicted to gain under 4 meV more in the first or 8 meV in the second, and that gain is counted. One that runs out of steps may have up to 50 meV left. The size correction (after Kumagai and Oba) uses a static permittivity of 13 to 29 by axis.", "VASP then ran HSE06 on six of the defect's structures and on the perfect cell, with the atoms held. Those are the states that were stable in r²SCAN or might become so, and the hybrid hasn't tested any other charge. The valence-band top is the perfect cell's highest level, moved by r²SCAN's step from its k-point to the true top, and the gap of 5.7 eV is HSE06's by our DFT code. These values leave out spin–orbit coupling, which hardly changes the ground state's gap.", "Only its likeliest places were calculated, so a lower one may have been missed. Only the nearest neighbours are listed, so longer bonds may be left out.", "In such a compound of Ta, HSE06's gap may be too wide as well as too narrow, and the levels' depths err with it.", "The remaining notes are on the crystal's structure and ground state.", "In a wide-gap oxide of Ti, V, Nb, Ta, Mo or W, the gap in r²SCAN is typically 0 to 15% below the measured edge of absorption, by our tests."], "caution": "Some of these results are doubtful; see the notes after them.", "structure": {"cell": {"a": 6.99, "b": 10.966, "c": 5.06, "beta": 130.65}, "sites": [["Y", "4e", 0, 0.1314, 0.25], ["Ta", "4e", 0, 0.6018, 0.25], ["O", "8f", 0.1575, 0.2903, 0.6607], ["O", "8f", 0.2426, 0.4686, 0.2118]], "relaxed_in": "r²SCAN", "starting_structure": "a calculated one from the Materials Project"}, "values": {"host_band_gap_eV": 5.71, "stable_charges": [2, 0, -2], "further_charges_may_be_stable": true, "transition_levels": [{"charges": "+2/0", "above_valence_band_eV": 0.81, "below_conduction_band_eV": 4.9}, {"charges": "0/-2", "above_valence_band_eV": 2.87, "below_conduction_band_eV": 2.84}]}, "ground_state": {"method": "r²SCAN", "program": "our DFT code", "energy_above_hull_meV_per_atom": 0, "magnetic_order": "none"}, "notes_on_the_results": {"notes": ["As the Fermi level rises through the gap, the defect's charge goes from +2 to 0, then −2. (+2/0) lies 0.81 eV above the valence-band top and 4.90 eV below the conduction-band bottom. It takes more than one electron at once, but there the charge +1 lies 0.09 eV higher, so near that a negative U isn't shown. (0/−2) lies 2.87 eV above the valence-band top and 2.84 eV below the conduction-band bottom. It takes more than one electron at once (negative U), and there the charge −1 lies 0.28 eV higher.", "Counting from the valence-band top, the study from r²SCAN's energies, in the same gap, has (+2/+1) at 0.55 eV; (+1/0) at 0.90 eV; (0/−2) at 2.79 eV.", "At a charge of −2, it has 1 Ta at 2.01 Å, 3 O at 2.25 to 2.41 Å and 3 Y at 2.31 to 2.47 Å. At a charge of 0, it has 1 O at 1.50 Å. At a charge of +2, it has 2 O at 1.44 to 1.51 Å.", "At a charge of +1, HSE06 leaves a force of 1.9 eV/Å, net of any in the perfect cell, on an atom of a localised state that misses being stable by 0.09 eV, so that state might gain up to some tenths of an eV by relaxing.", "Another form of this crystal is 4 meV per atom lower, so this one may be unstable to a distortion that this supercell can't hold."]}, "run_times": {"this_property": ["Our DFT code, r²SCAN single point (12 atoms, 75 k-points): 8 s on 4 vCPUs (AMD EPYC).", "Our DFT code, HSE06 single point with band energies (12 atoms, 45 k-points, bands at 4 k-points): 39 s on 16 vCPUs (AMD EPYC).", "Our DFT code, r²SCAN single point with band energies (12 atoms, 147 k-points, bands at 4 k-points): 11 s on 4 vCPUs (AMD EPYC).", "Our DFT code, r²SCAN DFPT Γ-point phonons, permittivity and Born charges with their ground state (12 atoms, 75 k-points, further k-points of its own for the field's response): 18 s on 16 vCPUs (AMD EPYC).", "pydefect, finite-size charge corrections, 30 runs: 2 to 3 s each on 4 vCPUs (AMD EPYC), summing to 71 s.", "Its runs, timed or not, include those on the perfect crystal, and the semilocal search for the defect's structures."]}}